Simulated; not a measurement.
{"formula": "SrHF", "space_group": "P4/nmm", "property": "spin–orbit splittings at the band edges", "method": {"name": "r²SCAN with spin–orbit coupling", "program": "dft", "known_error": "In our tests on 11 semiconductors with no atom heavier than tellurium, r²SCAN's split-off energies were typically 5% under the measured ones (in Carrier and Wei, arXiv:cond-mat/0403409), while its gaps are usually too narrow, and its spin splittings have had only one test against measurement (Sakano et al., arXiv:1205.3005)."}, "notes": ["The bands, and so the gap, were made self-consistent with spin–orbit coupling, with no atom moved.", "The crystal has an inversion, which with time reversal keeps every level twofold, so no band's spins are split.", "The remaining notes are on the crystal's structure and ground state.", "The gap in r²SCAN is typically 20 to 30% too narrow, by our tests."], "structure": {"origin_choice": 2, "cell": {"a": 4.118, "c": 5.818}, "sites": [["Sr", "2c", 0.25, 0.25, 0.2546], ["H", "2a", 0.75, 0.25, 0], ["F", "2b", 0.75, 0.25, 0.5]], "relaxed_in": "r²SCAN", "starting_structure": "a calculated one, made by putting other elements into a structure from the Materials Project or the Crystallography Open Database and relaxing it with the learned potential PET-OMat"}, "values": {"r²SCAN_gap_without_the_coupling_eV": 3.27, "r²SCAN_gap_with_the_coupling_eV": 3.27, "valence_top_at": "Z", "conduction_bottom_at": "Z", "valence_spin_splitting_meV": 0, "valence_spin_splitting_coefficient_α_eV_Å": 0, "conduction_spin_splitting_meV": 0, "conduction_spin_splitting_coefficient_α_eV_Å": 0}, "ground_state": {"method": "r²SCAN", "program": "dft", "energy_above_hull_meV_per_atom": 15, "magnetic_order": "none"}, "notes_on_the_results": {"notes": ["Without the coupling, neither edge is a threefold level that lies clear of the other bands, so no split-off energy is given."]}, "run_times": {"this_property": ["r²SCAN+SOC single point with band energies (6 atoms, 96 k-points, with a search for the band edges over many further k-points): 3 s on 16 vCPUs (AMD EPYC)."]}}